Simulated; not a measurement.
{"formula": "Ag4In", "space_group": "I4/m", "property": "Bader charges", "method": {"name": "r²SCAN, with Bader's analysis of the density", "program": "our DFT code", "known_error": "In our tests on over 100 crystals, our DFT code's and VASP's mean charges of an element differed by 0.01 e in the median, and by about 0.3 e at most, in perchlorates, where our DFT code's match a calculation with all the electrons."}, "notes": ["A Bader charge is not an oxidation state: in a salt it's usually smaller, and in an alloy it also counts how the atoms share the space.", "Our own script averages the atoms' charges, and gives any maximum of the density on a bond between two like atoms of a non-metal or metalloid to those atoms.", "Electrons between the atoms, as in an electride, count as an atom's unless the density has a maximum there."], "structure": {"cell": {"a": 6.597, "c": 4.168}, "sites": [["Ag", "8h", 0.1969, 0.3988, 0], ["In", "2a", 0, 0, 0]], "relaxed_in": "r²SCAN", "starting_structure": "a calculated one from the Alexandria database"}, "values": {"mean_charges_e": {"Ag": -0.11, "In": 0.44}, "mean_basin_volumes_Å3": {"Ag": 18.1, "In": 18.3}}, "ground_state": {"method": "r²SCAN", "program": "our DFT code", "energy_above_hull_meV_per_atom": 2, "magnetic_order": "none"}, "run_times": {"this_property": ["Our DFT code, r²SCAN single point with Bader charges (5 atoms, 1,215 k-points): 14 s on 4 vCPUs (AMD EPYC)."]}}